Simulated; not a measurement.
{"formula": "Ca5Ag4Zn", "space_group": "P4/mmm", "property": "relaxed structure and formation energy", "method": {"name": "r²SCAN", "program": "dft", "known_error": "On alloys and other crystals with few anions or none in our tests, it missed measured formation enthalpies by 0.05 eV per atom and volumes by 1.5% on average. Its competing phases and elements may have used any of our builds. Put on one zero, their energies agreed within 0.13 meV per atom in nine of ten, but about one magnetic run in fifty ended in another state."}, "notes": ["A learned potential took the relaxation's first steps, and DFT finished it. No distortion of lower symmetry was looked for, except any that an order of spins or orbitals brings, so the crystal may be unstable against one.", "The hull is built from a list of measured and predicted phases of these elements, in the same method. Most of those were relaxed by a learned potential and then loosely by DFT, which in a few left the potential's cell as it was.", "In our tests the cohesive energies of 22 transition metals missed by 0.4 eV per atom on average, and a compound carries its elements' errors in proportion.", "The states at the Fermi level are averaged over about 0.1 eV.", "A label such as Ca1 counts that element's sites, in the structure's order.", "The formation energy is relative to fcc Ca, fcc Ag and hcp Zn.", "Our list of phases has no other structure of this formula, so none was compared."], "structure": {"cell": {"a": 3.689, "c": 18.287}, "sites": [["Ca", "1a", 0, 0, 0], ["Ca", "2g", 0, 0, 0.2004], ["Ca", "2g", 0, 0, 0.4017], ["Ag", "2h", 0.5, 0.5, 0.1002], ["Ag", "2h", 0.5, 0.5, 0.3013], ["Zn", "1d", 0.5, 0.5, 0.5]], "relaxed_in": "r²SCAN", "before_relaxation": {"source": "a calculated one from the Alexandria database", "space_group": "P4/mmm", "cell": {"a": 3.727, "c": 18.329}, "sites": [["Ca", "1a", 0, 0, 0], ["Ca", "2g", 0, 0, 0.1996], ["Ca", "2g", 0, 0, 0.4006], ["Ag", "2h", 0.5, 0.5, 0.1002], ["Ag", "2h", 0.5, 0.5, 0.3005], ["Zn", "1d", 0.5, 0.5, 0.5]]}}, "values": {"formation_energy_eV_per_atom": -0.264, "energy_above_hull_meV_per_atom": 35, "cohesive_energy_eV_per_atom": 2.6, "band_gap_eV": 0.0, "states_at_fermi_level_per_eV_per_atom": 0.81, "unenhanced_sommerfeld_coefficient_mJ_per_K2_per_mol_of_atoms": 1.91, "density_g_per_cm3": 4.65, "volume_Å3_per_atom": 24.89, "magnetic_order": "none", "dimensions_of_bonding": 3, "is_polar": false, "nearest_neighbours_Å": {"Ca–Zn": 3.17, "Ca–Ag": 3.19}, "neighbours": {"Ca1": "8 Ag at 3.19 Å and 6 Ca (2 at 3.67 and 4 at 3.69 Å)", "Ca2": "8 Ag at 3.19 Å and 6 Ca (1 at 3.67, 1 at 3.68 and 4 at 3.69 Å)", "Ca3": "4 Zn at 3.17 Å, 4 Ag at 3.19 Å and 6 Ca (1 at 3.59, 1 at 3.68 and 4 at 3.69 Å)", "Ag1": "8 Ca at 3.19 Å and 6 Ag (1 at 3.66, 1 at 3.68 and 4 at 3.69 Å)", "Ag2": "8 Ca at 3.19 Å, 1 Zn at 3.63 Å and 5 Ag (1 at 3.68 and 4 at 3.69 Å)", "Zn": "8 Ca at 3.17 Å"}, "shortest_distances_of_other_pairs_Å": {"Zn–Zn": 3.69}, "lowest_mixture_of_other_formulas": [{"formula": "CaAg", "space_group": "Pnma", "share_of_atoms": 0.65, "formation_energy_eV_per_atom": -0.308, "structure_is_by_analogy": true}, {"formula": "Ca5Ag3", "space_group": "I4/mcm", "share_of_atoms": 0.2, "formation_energy_eV_per_atom": -0.257, "structure_is_from": "the Materials Project"}, {"formula": "CaZn2", "space_group": "Imma", "share_of_atoms": 0.15, "formation_energy_eV_per_atom": -0.318, "structure_is_from": "the Materials Project"}], "energy_above_that_mixture_meV_per_atom": 35}, "notes_on_the_results": {"notes": ["The CaAg in the mixture lies 2 meV per atom below a measured form, which is in space group Cmcm (COD 1509163).", "The relaxed crystal is itself among the listed phases, one from Alexandria.", "No lower state came from starting with parallel spins."]}, "run_times": {"relaxation_and_ground_state": ["The learned potential PET-MAD, first guess at the structure, which DFT may not use (10 atoms): 14 s on 4 vCPUs (AMD EPYC).", "r²SCAN single point, 5 runs (10 atoms): from 5 s (128 k-points, light settings) to 21 s (128 k-points, spin-polarised, light settings) on 4 vCPUs (AMD EPYC), summing to 70 s.", "r²SCAN relaxation (10 atoms, 144 k-points, 4 steps): 18 s on 4 vCPUs (AMD EPYC).", "r²SCAN single point with band energies (10 atoms, 256 k-points, bands at 124 k-points): 10 s on 16 vCPUs (AMD EPYC).", "Together these used 9.5 vCPU-minutes."]}}